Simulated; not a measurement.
{"formula": "CuO", "space_group": "P4_2/mmc", "property": "relaxed structure and ground state", "method": {"name": "rev-vdW-DF2", "program": "VASP 6.6.1", "in_general": "The crystal is relaxed with density functional theory in VASP, a plane-wave PAW code, using rev-vdW-DF2, a nonlocal van der Waals functional, with spin. DFT starts from a learned potential's guess (PET-MAD or PET-OMat) where that lies near the starting structure, and from the starting structure too where the guess goes far. A few collinear magnetic orders are tried wherever a moment survives, and the relaxation keeps the starting symmetry unless such an order lowers it. All this is at 0 K, for perfectly ordered crystals, without zero-point energy, spin–orbit coupling or a Hubbard U. VASP gives the energies, forces and stresses, and our own optimiser moves the atoms and the cell, with the stress corrected for the finite cutoff."}, "structure": {"cell": {"a": 2.922, "c": 5.148}, "sites": [["Cu", "2c", 0, 0.5, 0], ["O", "2e", 0, 0, 0.25]], "relaxed_in": "rev-vdW-DF2", "starting_structure": "a measured one from the Crystallography Open Database", "before_relaxation": {"space_group": "C2/c", "cell": {"a": 4.684, "b": 3.423, "c": 5.129, "beta": 99.54}, "sites": [["Cu", "4c", 0.25, 0.25, 0], ["O", "4e", 0, 0.0816, 0.25]]}}, "values": {"volume_Å3_per_atom": 10.99, "density_g_per_cm3": 6.01, "formation_energy_eV_per_atom": -0.69, "band_gap_eV": 0.0, "magnetic_order": "none"}, "measured": ["The calculation began from the structure of COD 7212242 (Volanti et al., CrystEngComm, 2010, doi:10.1039/b922978g)."], "notes_on_the_results": {"notes": ["Relaxed CuO: space group P4_2/mmc, 4 atoms in the primitive cell, 10.99 Å³ per atom, 6.01 g/cm³", "The crystal began in space group C2/c with 4 atoms in the primitive cell, and ended within 0.03 Å of this higher symmetry.", "Neighbours: Cu has 4 O at 1.95 Å and 4 Cu at 2.92 Å [CuO₄ square, angles 83 to 97°]. O has 4 Cu at 1.95 Å.", "DFT ends in this structure both from the starting structure and from a learned potential's guess.", "Formation energy: −0.690 eV per atom, from fcc Cu (space group Fm-3m) and O₂ molecules.", "Magnetism: no moments. No lower state came from starting with parallel or opposed spins.", "Band gap (rev-vdW-DF2): none, so it is a metal. The density of states at the Fermi level, averaged over about 0.1 eV, is 0.55 per eV per atom."]}, "run_times": {"this_calculation": ["VASP, rev-vdW-DF2 single point, 12 runs (light settings): from 18 s (4 atoms, 324 k-points) to 83 s (8 atoms, 162 k-points, spin-polarised) on 16 vCPUs, summing to 8.1 min.", "The learned potential PET-OMat, finite-difference Hessian to precondition DFT's relaxation, 4 runs (4 atoms): 9 to 11 s each on 4 vCPUs (AMD EPYC), summing to 40 s.", "VASP, rev-vdW-DF2 relaxation, 4 runs (4 atoms): from 45 s (192 k-points, 3 steps) to 4.6 min (2,366 k-points, 3 steps) on 16 vCPUs (Intel Xeon), summing to 10 min.", "VASP, rev-vdW-DF2 single point with band energies (4 atoms, 980 k-points, bands at 624 k-points): 51 s on 16 vCPUs (AMD EPYC).", "Together these used 5.1 vCPU-hours."]}}